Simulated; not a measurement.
{"formula": "LiRhSnO4", "space_group": "Imma", "property": "Bader charges", "method": {"name": "r²SCAN, with Bader's analysis of the density", "program": "our DFT code", "known_error": "In our tests on over 100 crystals, our DFT code's and VASP's mean charges of an element differed by 0.01 e in the median, and by about 0.3 e at most, in perchlorates, where our DFT code's match a calculation with all the electrons."}, "notes": ["Sites are numbered by element in the order of the structure's list, and are given only where an element's atoms differ by 0.05 e or more.", "A Bader charge is not an oxidation state: in a salt it's usually smaller, and in an alloy it also counts how the atoms share the space.", "Our own script averages the atoms' charges, and gives any maximum of the density on a bond between two like atoms of a non-metal or metalloid to those atoms.", "The values leave out spin–orbit coupling.", "The remaining notes are on the crystal's structure and ground state.", "In our tests on compounds of Rh, Ir, Pd, Pt or Au with oxygen or a halogen, the gap in r²SCAN was typically 30 to 50% narrower than HSE06's, which may itself be too wide."], "structure": {"cell": {"a": 6.097, "b": 6.242, "c": 8.603}, "sites": [["Li", "4e", 0, 0.25, 0.6213], ["Rh", "4c", 0.25, 0.25, 0.25], ["Sn", "4a", 0, 0, 0], ["O", "8h", 0, 0.0284, 0.2387], ["O", "8i", 0.2289, 0.25, 0.0099]], "relaxed_in": "r²SCAN", "starting_structure": "a calculated one, made by putting other elements into a structure from the Materials Project or the Crystallography Open Database and relaxing it with the learned potential PET-OMat"}, "values": {"mean_charges_e": {"Li": 0.91, "Rh": 1.33, "Sn": 2.48, "O": -1.18}, "charges_of_unlike_sites_e": {"O1": -1.12, "O2": -1.24}, "mean_basin_volumes_Å3": {"Li": 3.5, "Rh": 12.0, "Sn": 10.1, "O": 14.1}}, "ground_state": {"method": "r²SCAN", "program": "our DFT code", "energy_above_hull_meV_per_atom": 0, "magnetic_order": "none"}, "run_times": {"this_property": ["Our DFT code, r²SCAN single point with Bader charges (14 atoms, 6×6×6 k-mesh): 21 s on 4 vCPUs (Intel Xeon)."]}}